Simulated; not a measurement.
{"title": "Diffusion of In through β-W, by vacancies", "series": ["Guests in β-W, on the host's site", "In in elemental metals, on the host's site"], "method": "Plane-wave PAW DFT in our DFT code, in a neutral periodic cell of the ideal crystal, of fixed size, at 0 K, with no zero-point energy or spin–orbit coupling. The learned potentials PET-MAD-S 1.6 and PET-OMat-S 1.0 proposed starting structures, and give none of the values. r²SCAN relaxed them with quicker settings: a 2×2×2 k-mesh, a smearing of 0.2 eV, coarser grids, larger cores for a host's late metals, and plane waves that fade out around 390 eV. r²SCAN's energies are single points at those structures, on a 5×5×5 mesh (interpolated from a coarser one) with that cutoff at 390 eV and a search for lower electronic and magnetic states, and are extrapolated from a smearing of 0.1 eV to none. PBEsol, RPBE and optB86b-vdW gave single points on the coarse mesh, with spin only where r²SCAN has moments and with those structures stretched to each one's own lattice, and take r²SCAN's correction for the mesh. As a second code, VASP repeated r²SCAN's single points on the coarse mesh, at 600 eV and with its own PAW datasets, and takes the same correction. It's left out where its run seems to have lost the guest's moment, or didn't converge.", "search": "As the barrier was high, each potential led a search of its own. In the one that is kept, the potential found 16 forms and tried 54 paths between them. Over both, r²SCAN made 42 relaxations, screened the saddles that could matter by single points, and made 14 climbing-image elastic bands, from bent starts. No saddle's vibrations were calculated. The search allows one vacancy, within 5.1 Å of the guest, and at most one host atom on a wrong site, so it leaves out clusters of vacancies. This is diffusion through the perfect lattice, while in a real film grain boundaries are often much faster.", "definitions": "The migration barrier is the highest saddle of the lowest path found on which the guest can travel without end, over the defect's lowest form. The pair has to travel as a whole, so the vacancy must also get round the guest, or leave it and come back. A binding energy is positive where the two attract. The activation energies are the highest saddle over the lone guest on its site, with and without the cost of making the vacancy, and hold at low temperature while few guests are paired. But where a vacancy costs less than the binding energy, most guests on these sites are paired in equilibrium, so the one with equilibrium vacancies counts from the pair, and equals the migration barrier. Clusters aren't allowed for. A guest that prefers another sort of site has to pay that difference too. A removed host atom joins the host. A relaxation volume is by how much the defect would swell a free crystal, and directions are on the conventional cell's three axes.", "known_errors": "Against measurements, the main method's activation energies were 7% off on average (0.23 eV, and at worst 32% too low, for Pt in Pt) for self-diffusion in 9 metals, and 6% off on average (0.22 eV, and at worst 17% too high, for Al in Zr) for 14 solutes in Ni, W, Ti and Zr. Differences between guests in one host were off by 0.28 eV, which is 74% of their mean size, and 10 of the 11 over 0.3 eV had the right sign. That misses our mark for the differences. The barrier wasn't checked apart from the other terms. In tests, a final mesh 1.6 times as dense moved 9 barriers by 0.01 eV on average (0.4% of their size, and 0.03 eV at most), and 21 vacancies' formation energies by 0.03 eV on average (1.4% of their size, and 0.13 eV at most). Cells of twice the size moved 14 barriers by 0.09 eV on average (3.0% of their size, and 0.39 eV at most), and 12 vacancies' formation energies by 0.07 eV on average (2.3% of their size, and 0.29 eV at most). VASP in our DFT code's place moved 7 barriers by 0.01 eV on average (0.3% of their size, and 0.02 eV at most), and 4 vacancies' formation energies by 0.01 eV on average (0.3% of their size, and 0.02 eV at most). The search can miss a lower path or form. Of 53 routes that a test searched again, twice as hard and with other potentials, 4 ended with a saddle or a resting form over 0.1 eV lower, and 2 with one that much higher, by up to 23% of the barrier. Binding energies are less sure in proportion. The denser mesh moved 7 of them by 0.03 eV on average (9% of their size, and 0.06 eV at most), and the larger cells moved 10 by 0.04 eV (10%, and 0.14 eV at most).", "host": {"name": "β-W", "structure": "A15 (the β phase)", "space_group": "Pm-3n (223)", "r²SCAN lattice constants, Å": [5.054, 5.054, 5.054], "r²SCAN bulk modulus, GPa": 314, "supercell": "128 sites, at least 14.29 Å from their images"}, "values": {"migration barrier, eV": {"r²SCAN": 3.38, "PBEsol": 3.26, "RPBE": 3.2, "optB86b-vdW": 3.19, "r²SCAN in VASP": 3.4}, "vacancy's formation energy, eV": {"r²SCAN": 3.76, "PBEsol": 3.75, "RPBE": 3.47, "optB86b-vdW": 3.61, "r²SCAN in VASP": 3.8}, "activation energy with equilibrium vacancies, eV": {"r²SCAN": 6.37, "PBEsol": 6.26, "RPBE": 5.86, "optB86b-vdW": 6.02, "r²SCAN in VASP": 6.4}, "binding energy of the lowest pair, eV": {"r²SCAN": 0.78, "PBEsol": 0.75, "RPBE": 0.82, "optB86b-vdW": 0.78, "r²SCAN in VASP": 0.8}, "activation energy at a fixed concentration of vacancies, eV": {"r²SCAN": 2.6, "PBEsol": 2.51, "RPBE": 2.39, "optB86b-vdW": 2.41, "r²SCAN in VASP": 2.61}, "the path's highest hop that moves the guest": {"in which": "the guest moves 2.37 Å", "its top over the lowest pair, eV": {"r²SCAN": 1.53, "PBEsol": 1.45, "RPBE": 1.42, "optB86b-vdW": 1.43, "r²SCAN in VASP": 1.54}}, "directions": "That barrier is for travel in all three dimensions.", "agreement": "r²SCAN, PBEsol, RPBE and optB86b-vdW put the migration barrier from 3.19 to 3.38 eV, a spread of 6% of r²SCAN's value."}, "rates": {"about": "Each is log₁₀ of a rate in s⁻¹, as ν exp(−E/kT) with that functional's energy. ν is 3.2 THz, the frequency in a sine-shaped well of the limiting hop's r²SCAN height, length and mass. That leaves out the entropy and the number of equivalent hops, which can add two or more decades, and an error of 0.1 eV is 0.75 decades at 400 °C.", "one pair's passages over the highest saddle": {"100 °C": {"r²SCAN": -33.2, "PBEsol": -31.5, "RPBE": -30.8, "optB86b-vdW": -30.6}, "400 °C": {"r²SCAN": -12.8, "PBEsol": -11.9, "RPBE": -11.5, "optB86b-vdW": -11.4}, "800 °C": {"r²SCAN": -3.4, "PBEsol": -2.8, "RPBE": -2.5, "optB86b-vdW": -2.5}}, "one guest atom's, with equilibrium vacancies": {"100 °C": {"r²SCAN": -73.5, "PBEsol": -72.1, "RPBE": -66.6, "optB86b-vdW": -68.8}, "400 °C": {"r²SCAN": -35.2, "PBEsol": -34.4, "RPBE": -31.4, "optB86b-vdW": -32.6}, "800 °C": {"r²SCAN": -17.4, "PBEsol": -16.9, "RPBE": -15.0, "optB86b-vdW": -15.8}}}, "the lowest form, in r²SCAN": {"form": "The guest is on a site of W, 0.36 Å from its centre. Empty site: W (2.2 Å from the guest).", "guest's nearest atoms' distances, Å": {"W": [2.77, 2.77, 2.86, 2.98, 2.98, 3.0, 3.0, 3.0, 3.0, 3.25, 3.25, 3.25, 3.25]}, "guest's Bader charge, e": 0.25, "guest's Bader volume, Å³": 17.3, "guest's moment, μB": 0.0, "relaxation volume, Å³": -3.4, "atoms around the guest (x y z from it, Å)": "W -0.95 0.00 -2.60; W -0.95 0.00 2.60; W 2.86 0.00 0.00; W 1.61 2.50 0.00; W 1.61 -2.50 0.00; W -0.91 -2.55 -1.29; W -0.91 -2.55 1.29; W -0.91 2.55 1.29; W -0.91 2.56 -1.29; W 1.61 1.27 -2.52; W 1.61 -1.27 -2.52; W 1.61 1.27 2.52; W 1.61 -1.27 2.52"}, "the highest saddle, in r²SCAN": {"on a hop in which": "an atom of W moves 2.97 Å", "that atom's nearest atoms' distances, Å": {"W": [2.52, 2.53, 2.8, 2.83, 2.83, 3.1, 3.13], "In": [2.63]}, "guest's nearest atoms' distances, Å": {"W": [2.63, 2.65, 2.78, 2.85, 2.85, 3.01, 3.02, 3.05, 3.06, 3.19, 3.2, 3.2, 3.2]}, "guest's Bader charge, e": 0.04, "guest's Bader volume, Å³": 16.6, "guest's moment, μB": 0.0, "relaxation volume, Å³": -1.4, "atoms around the guest (x y z from it, Å)": "W -2.25 0.02 1.35; W 2.65 0.00 0.13; W -1.29 0.00 -2.46; W 1.31 -2.53 0.13; W 1.31 2.53 0.13; W 1.29 -1.27 -2.40; W 1.29 1.28 -2.40; W -1.23 -2.54 -1.17; W -1.23 2.54 -1.17; W -1.21 -2.61 1.38; W 1.24 -1.27 2.66; W 1.25 1.28 2.65; W -1.22 2.62 1.38"}, "path": {"about": "Energies here are r²SCAN's with the quicker settings, over form A, which is the lowest with the final ones. These hops can be repeated without end, and each round advances the guest by 2.92 Å along [1 1 -1] on average.", "forms": {"A": {"energy, eV": 0.0, "form": "The guest is on a site of W, 0.36 Å from its centre. Empty site: W (2.2 Å from the guest)."}, "B": {"energy, eV": 1.09, "form": "The guest is on a site of W, 0.32 Å from its centre. Empty site: W (2.5 Å from the guest)."}, "C": {"energy, eV": 0.23, "form": "The guest is on a site of W, 0.14 Å from its centre. Empty site: W (2.7 Å from the guest)."}, "D": {"energy, eV": 1.11, "form": "The guest is on a site of W, 0.01 Å from its centre. Empty site: W (4.4 Å from the guest)."}}, "hops": [{"from": "A", "to": "B", "in which": "an atom of W moves 2.97 Å", "top, eV": 3.39}, {"from": "B", "to": "C", "in which": "the guest moves 2.37 Å", "top, eV": 1.57}, {"from": "C", "to": "D", "in which": "an atom of W moves 2.66 Å", "top, eV": 3.36}, {"from": "D", "to": "C", "in which": "an atom of W moves 2.66 Å", "top, eV": 3.36}, {"from": "C", "to": "B", "in which": "the guest moves 2.37 Å", "top, eV": 1.57}, {"from": "B", "to": "A", "in which": "an atom of W moves 2.97 Å", "top, eV": 3.39}]}, "run_times": ["r²SCAN relaxation of the perfect supercell, in our DFT code (128 atoms): 149 s on 16 vCPUs (AMD EPYC).", "r²SCAN single points at the full cutoff, on the fine mesh with a search for lower electronic states, and on the coarse mesh, in our DFT code, 2 runs (127 to 128 atoms): 1,585 to 1,845 s each on 16 vCPUs (AMD EPYC).", "single points in PBEsol, RPBE, optB86b-vdW, in our DFT code, 2 runs (127 to 128 atoms): 244 to 515 s each on 8 vCPUs (AMD EPYC, Intel Xeon).", "relaxations of a reference crystal or molecule in each functional, in our DFT code, 6 runs (1 to 8 atoms): 4 to 27 s each on 8 vCPUs (AMD EPYC, Intel Xeon).", "a search for forms and paths with the learned potential PET-OMat-S 1.0, which only proposes structures (127 atoms): 400 s on 8 vCPUs (AMD EPYC).", "a stretch of the search for the lowest path, which is many r²SCAN relaxations and elastic bands, in our DFT code, 2 runs (127 atoms): 246 to 272 s each on one H100.", "a search for forms and paths with the learned potential PET-MAD-S 1.6, which only proposes structures (127 atoms): 874 s on 8 vCPUs (Intel Xeon).", "r²SCAN single points at the full cutoff, on the fine mesh with a search for lower electronic states, and on the coarse mesh, in our DFT code, 5 runs (127 to 128 atoms): 40 to 57 s each on one H100.", "single points in PBEsol, RPBE, optB86b-vdW, in our DFT code, 2 runs (127 to 128 atoms): 11 to 30 s each on one H100.", "a search for single sites' forms with the learned potential PET-OMat-S 1.0, which only proposes structures, 2 runs (127 to 128 atoms): 79 to 519 s each on 4 vCPUs (AMD EPYC).", "r²SCAN relaxations of one site, in our DFT code, 2 runs (127 to 128 atoms): 486 to 580 s each on 8 vCPUs (AMD EPYC 9755, Intel Xeon)."]}